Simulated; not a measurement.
{"material": "amorphous SiO₂/largely crystalline HfO₂ with an oxide layer of 75% Pa and 25% B", "family": "dipole layers between amorphous silica and largely crystalline hafnia", "design": {"dopant": "B", "codopant": "Pa", "share": 75}, "added_cations_1e14_per_cm2": {"B": 1.81, "Pa": 5.44}, "method": "Learned potentials made this structure. NEP89 quenched the two films, and PET-MAD relaxed them, and then, with every mass set to 25 u, melted the middle of the stack at 5000 K, held it at 3200 K for 4.5 ps, cooled it to 1400 K in 9 ps and then to 100 K, and relaxed it. r²SCAN at 500 eV (PAW, Γ point, dipole correction) then relaxed it for up to 12 steps, towards 0.12 eV/Å. Atoms tagged 0 stayed where the potentials put them, and those tagged 2 moved as one body. The undoped stacks' and crystalline oxides' values were calculated beforehand in the DFT code, with the same PAW files. A threshold shift is the vacuum step of a blank, which is the same stack with a layer of HfO₂, less this stack's.", "check_against_measurements": "This method missed its check: for six elements, differences between mean shifts were 0.32 V off, where 0.25 was allowed and predicting no change gives 0.44. That supports a large change's direction, and not its size. The other quantities are unchecked. No measured shift was compared for B. No measured shift was compared for Pa.", "limits": "There is no silicon channel, gate metal or fixed charge, and the layer was put at the interface by hand. The potentials have no explicit long-range electrostatics. PET-MAD's energies favour large dipoles more than r²SCAN's do, so it probably exaggerates differences between layers. The slab's free faces can set its gap. The melt's height is fixed by an assumed volume for each oxide, which the added thickness mostly repeats.", "note": "This is one small glass. Its step scatters from glass to glass by 0.6 to 1.2 V, depending on the layer, so only the mean of many is a prediction. A state's shares are as the DFT code divides it among the atoms, and another division would give other shares.", "zero_of_the_shifts": "The blank only adds HfO₂ to HfO₂, which should shift nothing, yet its vacuum step lies 0.26 ± 0.05 V from that of the stack with no layer, for an unknown cause. So the zero of these shifts is unsure by about that much, and those from the blank were mostly more negative than the measured ones. This layer's mean shift is negative from the blank and positive from the stack with no layer, so the calculation doesn't show which way it moves a threshold.", "threshold_shift_of_all_cells_V": {"mean": -0.244, "standard_error": 0.064, "cells": 126, "mean_from_the_stack_with_no_layer": 0.022}, "r2SCAN": {"vacuum_step_hafnia_less_silica_eV": -0.993, "slab_gap_eV": 2.599, "highest_filled_state_shares": {"O": 0.95, "Si": 0.0, "Hf": 0.04, "Pa": 0.01, "B": 0.0}, "lowest_empty_state_shares": {"O": 0.11, "Si": 0.0, "Hf": 0.0, "Pa": 0.88, "B": 0.0}, "threshold_shift_V": -0.784, "largest_force_left_eV_per_angstrom": 0.068, "dopants": {"B": {"effective_coordination_number": 2.99, "oxygen_bond_angstrom": 1.373, "share_of_its_oxygens_on_Si": 0.17, "share_of_its_oxygens_on_Hf": 0.67}, "Pa": {"effective_coordination_number": 5.55, "oxygen_bond_angstrom": 2.192, "share_of_its_oxygens_on_Si": 0.28, "share_of_its_oxygens_on_Hf": 0.66}}, "Si_O_Si_bridges": 41, "oxygens_on_one_Si": 14, "O_O_bonds": 0}, "structure_from_the_learned_potentials": {"cell_angstrom": [10.5, 10.5, 30.0], "elements": "O O Si O Si Si Si O O O O Si O O O O O O O Si O Si O Si O Si Si O O Si O Si O O O O O Si O O Si O Si Si O O Si O O O O Si Si O O O Si O Si O O O O O O O O Si O Si Si O O O O O Hf O O Hf Hf Hf O O Hf O O O O O Hf O O Hf Hf Hf Hf O O O O O Hf O Hf O O O Hf O O O O O O O Hf Hf Hf Hf Hf O Hf Hf O O O O O O Hf O O Hf O O O Hf O O Hf O O O Pa O O O O Pa Pa O O O B B O Pa O O O O O O Pa O O O O Pa", "tags": "10101110010010010110101010010010010000111011101000000100111001110110001011212111111121122221121212111121122121122222111111212111111121111221111111111111111111111111111111", "positions_angstrom": [[3.444, 1.228, 10.065], [4.858, 1.587, 7.737], [4.878, 6.783, 9.685], [4.294, 5.002, 6.815], [10.441, 9.546, 10.665], [2.795, 0.08, 11.014], [1.552, 7.38, 14.044], [9.667, 4.363, 6.22], [8.791, 8.791, 8.363], [1.501, 9.89, 10.356], [9.619, 6.216, 7.883], [8.195, 3.984, 6.841], [3.883, 5.936, 10.72], [8.882, 0.385, 5.268], [7.023, 5.058, 6.484], [9.789, 3.278, 10.524], [2.601, 3.229, 6.004], [3.919, 9.507, 11.389], [7.234, 2.457, 10.583], [2.325, 1.642, 6.105], [10.17, 0.738, 17.421], [7.65, 1.052, 6.114], [6.127, 4.774, 16.156], [9.894, 7.629, 8.62], [9.804, 4.962, 12.54], [5.708, 5.776, 7.072], [1.197, 8.036, 6.344], [4.975, 3.091, 15.083], [0.794, 8.129, 7.941], [0.125, 5.529, 6.789], [5.716, 7.89, 10.547], [8.999, 10.402, 8.369], [2.305, 1.253, 7.708], [2.086, 6.704, 12.638], [0.942, 1.291, 5.362], [7.701, 0.554, 7.666], [5.988, 5.991, 8.66], [3.509, 1.893, 8.614], [7.073, 1.961, 16.551], [2.646, 6.803, 15.174], [2.743, 5.433, 11.831], [0.524, 9.231, 5.491], [5.505, 9.192, 11.533], [2.383, 5.632, 16.324], [5.105, 2.075, 12.264], [8.339, 3.732, 8.437], [0.179, 3.811, 11.78], [3.242, 3.494, 8.624], [4.696, 9.592, 7.18], [5.389, 7.23, 6.411], [7.774, 2.646, 6.062], [4.857, 0.524, 6.479], [4.173, 8.086, 7.088], [7.856, 5.023, 10.791], [3.883, 7.493, 8.582], [3.593, 0.827, 5.496], [8.266, 3.61, 10.06], [1.518, 4.556, 11.184], [8.258, 5.432, 12.331], [1.544, 5.079, 7.449], [6.196, 0.616, 5.581], [7.478, 1.597, 13.145], [3.366, 4.35, 12.905], [7.987, 6.951, 12.757], [0.556, 6.672, 5.723], [9.458, 0.128, 9.903], [0.455, 2.576, 12.8], [10.387, 0.167, 5.848], [2.803, 8.039, 6.228], [2.924, 4.26, 7.219], [6.597, 1.531, 11.778], [10.269, 0.291, 7.459], [5.128, 2.864, 21.518], [8.558, 1.03, 21.804], [6.177, 4.531, 22.908], [5.198, 6.27, 21.437], [1.902, 6.277, 23.885], [7.816, 6.174, 20.369], [2.135, 6.496, 17.662], [1.326, 8.243, 18.032], [0.052, 2.769, 16.661], [6.129, 1.941, 18.481], [0.454, 7.9, 19.868], [8.771, 8.054, 21.869], [9.587, 1.028, 23.662], [5.724, 0.791, 20.049], [9.42, 9.825, 19.865], [6.176, 1.03, 22.915], [8.373, 2.778, 24.009], [3.232, 8.029, 23.846], [7.065, 6.283, 22.29], [1.756, 2.575, 17.978], [4.698, 0.593, 17.636], [1.902, 9.774, 23.888], [4.137, 7.902, 22.032], [7.066, 2.779, 22.29], [1.868, 3.052, 20.058], [8.371, 6.272, 24.005], [9.517, 2.995, 18.409], [10.047, 8.217, 17.204], [7.056, 8.902, 20.426], [4.946, 3.46, 18.387], [9.589, 4.529, 23.65], [3.497, 4.489, 19.911], [7.36, 8.124, 14.234], [3.228, 1.026, 23.836], [0.151, 2.77, 22.946], [7.923, 6.828, 15.77], [7.066, 9.78, 22.293], [8.582, 4.369, 21.901], [2.755, 6.275, 22.08], [8.371, 9.774, 24.015], [0.15, 6.276, 22.949], [0.15, 9.774, 22.958], [6.175, 8.03, 22.916], [0.862, 4.524, 24.722], [4.161, 4.622, 22.031], [4.197, 1.117, 21.856], [0.759, 9.764, 20.758], [9.021, 4.527, 19.808], [2.735, 0.809, 17.999], [2.494, 9.599, 16.743], [9.588, 8.029, 23.658], [8.761, 7.815, 19.608], [3.23, 4.53, 23.834], [5.158, 5.787, 18.564], [4.973, 9.751, 21.729], [2.444, 9.722, 21.955], [1.595, 1.689, 15.149], [4.123, 0.475, 14.541], [6.145, 6.707, 17.022], [7.647, 0.441, 18.439], [0.862, 1.029, 24.732], [9.111, 1.308, 19.681], [7.377, 4.474, 13.338], [7.589, 2.828, 20.029], [9.322, 5.964, 18.353], [1.901, 2.775, 23.883], [0.861, 8.023, 24.73], [0.521, 1.337, 20.417], [9.715, 6.154, 16.309], [0.378, 4.296, 20.336], [1.032, 4.716, 16.202], [2.629, 2.875, 21.974], [0.425, 0.53, 13.809], [4.71, 8.18, 17.305], [0.145, 6.896, 14.667], [7.277, 8.023, 18.119], [3.205, 1.372, 19.916], [7.484, 3.052, 14.845], [8.494, 10.271, 16.545], [10.169, 7.967, 10.225], [5.845, 8.873, 13.08], [6.376, 0.025, 11.148], [4.919, 4.223, 15.873], [4.529, 4.648, 18.952], [6.639, 9.64, 15.742], [3.514, 2.337, 13.6], [1.759, 8.998, 14.056], [8.982, 9.434, 14.656], [3.896, 8.222, 19.973], [10.178, 9.905, 12.225], [3.702, 4.714, 16.263], [2.347, 0.824, 12.4], [5.403, 9.285, 19.207], [9.089, 4.177, 15.957], [5.54, 7.357, 15.116], [9.426, 1.665, 15.182], [1.854, 9.894, 19.1], [4.241, 9.117, 15.417]]}, "structure_after_r2SCAN": {"cell_angstrom": [10.5, 10.5, 30.0], "elements": "O O Si O Si Si Si O O O O Si O O O O O O O Si O Si O Si O Si Si O O Si O Si O O O O O Si O O Si O Si Si O O Si O O O O Si Si O O O Si O Si O O O O O O O O Si O Si Si O O O O O Hf O O Hf Hf Hf O O Hf O O O O O Hf O O Hf Hf Hf Hf O O O O O Hf O Hf O O O Hf O O O O O O O Hf Hf Hf Hf Hf O Hf Hf O O O O O O Hf O O Hf O O O Hf O O Hf O O O Pa O O O O Pa Pa O O O B B O Pa O O O O O O Pa O O O O Pa", "tags": "10101110010010010110101010010010010000111011101000000100111001110110001011212111111121122221121212111121122121122222111111212111111121111221111111111111111111111111111111", "positions_angstrom": [[3.524, 1.2, 10.042], [4.858, 1.587, 7.737], [4.933, 6.79, 9.653], [4.294, 5.002, 6.815], [10.528, 9.531, 10.636], [2.959, 0.057, 11.03], [1.92, 7.386, 13.864], [9.667, 4.363, 6.22], [8.791, 8.791, 8.363], [1.622, 9.866, 10.445], [9.619, 6.216, 7.883], [8.195, 3.984, 6.841], [4.067, 5.832, 10.658], [8.882, 0.385, 5.268], [7.023, 5.058, 6.484], [10.024, 3.274, 10.338], [2.601, 3.229, 6.004], [4.116, 9.514, 11.404], [7.491, 2.388, 10.558], [2.325, 1.642, 6.105], [10.722, 0.695, 17.358], [7.65, 1.052, 6.114], [6.744, 4.717, 15.984], [9.894, 7.629, 8.62], [10.126, 4.898, 12.404], [5.708, 5.776, 7.072], [1.197, 8.036, 6.344], [5.54, 3.07, 14.918], [0.794, 8.129, 7.941], [0.125, 5.529, 6.789], [5.82, 7.877, 10.494], [8.999, 10.402, 8.369], [2.305, 1.253, 7.708], [2.352, 6.651, 12.471], [0.942, 1.291, 5.362], [7.701, 0.554, 7.666], [5.988, 5.991, 8.66], [3.509, 1.893, 8.614], [7.644, 1.934, 16.471], [3.086, 6.898, 14.967], [2.99, 5.316, 11.783], [0.524, 9.231, 5.491], [5.705, 9.166, 11.49], [2.962, 5.663, 16.087], [5.334, 2.021, 12.135], [8.339, 3.732, 8.437], [0.408, 3.691, 11.638], [3.242, 3.494, 8.624], [4.696, 9.592, 7.18], [5.389, 7.23, 6.411], [7.774, 2.646, 6.062], [4.857, 0.524, 6.479], [4.173, 8.086, 7.088], [8.076, 4.98, 10.758], [3.883, 7.493, 8.582], [3.593, 0.827, 5.496], [8.456, 3.574, 10.022], [1.822, 4.348, 11.159], [8.582, 5.383, 12.251], [1.544, 5.079, 7.449], [6.196, 0.616, 5.581], [7.695, 1.531, 13.093], [3.65, 4.323, 12.914], [8.37, 6.928, 12.594], [0.556, 6.672, 5.723], [9.558, 0.122, 9.875], [0.488, 2.384, 12.604], [10.387, 0.167, 5.848], [2.803, 8.039, 6.228], [2.924, 4.26, 7.219], [6.825, 1.463, 11.716], [10.269, 0.291, 7.459], [5.846, 2.807, 21.291], [9.269, 0.956, 21.581], [6.892, 4.462, 22.697], [5.919, 6.191, 21.233], [2.617, 6.208, 23.674], [8.524, 6.124, 20.172], [2.804, 6.458, 17.475], [1.981, 8.195, 17.843], [0.684, 2.672, 16.451], [6.771, 1.947, 18.359], [1.132, 7.824, 19.679], [9.515, 8.013, 21.65], [10.302, 0.96, 23.452], [6.39, 0.759, 19.907], [10.121, 9.761, 19.602], [6.891, 0.962, 22.705], [9.088, 2.709, 23.799], [3.947, 7.96, 23.636], [7.78, 6.214, 22.079], [2.396, 2.485, 17.774], [5.361, 0.464, 17.486], [2.618, 9.706, 23.678], [4.858, 7.821, 21.836], [7.781, 2.711, 22.08], [2.537, 2.996, 19.875], [9.086, 6.204, 23.794], [10.209, 2.986, 18.221], [10.668, 8.19, 17.058], [7.777, 8.816, 20.232], [5.484, 3.377, 18.104], [10.304, 4.46, 23.439], [4.159, 4.424, 19.72], [7.819, 8.08, 14.082], [3.943, 0.958, 23.625], [0.866, 2.702, 22.736], [8.487, 6.801, 15.597], [7.781, 9.712, 22.082], [9.286, 4.288, 21.682], [3.473, 6.208, 21.877], [9.086, 9.706, 23.805], [0.865, 6.207, 22.738], [0.865, 9.706, 22.747], [6.89, 7.962, 22.706], [1.578, 4.455, 24.512], [4.876, 4.552, 21.83], [4.913, 1.054, 21.651], [1.434, 9.682, 20.581], [9.725, 4.471, 19.613], [3.402, 0.745, 17.858], [3.1, 9.558, 16.542], [10.303, 7.96, 23.448], [9.461, 7.762, 19.405], [3.945, 4.462, 23.624], [5.824, 5.685, 18.378], [5.693, 9.673, 21.498], [3.153, 9.665, 21.743], [2.051, 1.784, 14.947], [4.599, 0.498, 14.483], [6.744, 6.659, 16.856], [8.217, 0.333, 18.293], [1.577, 0.96, 24.521], [9.83, 1.242, 19.414], [7.766, 4.444, 13.316], [8.26, 2.766, 19.784], [9.945, 5.915, 18.144], [2.616, 2.707, 23.672], [1.576, 7.954, 24.519], [1.207, 1.268, 20.21], [10.246, 6.022, 16.113], [1.085, 4.276, 20.13], [1.64, 4.703, 16.0], [3.339, 2.806, 21.764], [0.717, 0.441, 13.643], [5.352, 8.153, 17.17], [0.558, 6.82, 14.489], [7.936, 8.059, 17.885], [3.899, 1.316, 19.72], [7.997, 2.963, 14.746], [9.078, 10.046, 16.525], [10.228, 7.962, 10.209], [6.152, 8.84, 13.018], [6.599, -0.032, 11.065], [5.518, 4.226, 15.668], [5.145, 4.563, 18.732], [7.131, 9.586, 15.559], [3.903, 2.315, 13.62], [1.949, 9.012, 13.802], [9.507, 9.345, 14.626], [4.635, 8.143, 19.785], [10.205, 9.85, 12.183], [4.327, 4.824, 15.961], [2.61, 0.864, 12.414], [6.111, 9.267, 19.066], [9.696, 4.064, 15.732], [6.099, 7.266, 14.976], [9.912, 1.488, 15.105], [2.559, 9.801, 18.941], [4.919, 9.14, 15.348]]}, "run_times": ["melt and quench of 2 cells with the learned potential PET-MAD, 64 runs (170 atoms): 2,174 to 5,826 s each on 4 vCPUs (AMD EPYC, Intel Xeon).", "r²SCAN relaxation, 128 runs (170 atoms): 224 to 2,794 s each on 16 vCPUs (AMD EPYC, Intel Xeon).", "HSE06 single point, 4 runs (170 atoms): 547 to 1,471 s each on 16 vCPUs (AMD EPYC, Intel Xeon)."]}